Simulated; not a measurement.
{"formula": "LuFe4Ge2", "space_group": "Pnnm", "property": "magnetic ground state among collinear orders", "method": {"name": "r²SCAN", "program": "dft", "known_error": "On metals of V to Ni other than oxides and halides in our tests, it told rightly whether a magnet has a net moment or is an antiferromagnet in 82 of 96, made strong magnets' net moments 14% too large on average, and gave moments to 13 of 22 that have no magnetic order. Its competing phases and elements may have used any of our builds. Put on one zero, their energies agreed within 0.13 meV per atom in nine of ten, but about one magnetic run in fifty ended in another state."}, "notes": ["The moments are spins alone, and a site's is that within a sphere whose radius is about 0.4 of its atom's shortest bond.", "A label such as Fe1 counts that element's sites, in the structure's order.", "Moments that are too large can reverse the polarisation's sign, as they do in iron.", "r²SCAN puts the magnetic metals Cr, Fe and Co too low in energy beside many of their compounds, so one that has been made can seem unstable, most of all where that element is among its competing phases.", "In our tests r²SCAN made most magnetic metals' net moments too large, a few by over half. A weak moment can be several times too large, and even a large one may not be real."], "caution": "Some of these results are doubtful; see the notes after them.", "values": {"magnetic_order": "ferromagnetic", "kind_of_order_is_decided_in_this_method": true, "net_moment_μB_per_formula_unit": 9.61, "magnetisation_T": 1.09, "site_moments_μB": {"Lu": -0.1, "Fe1": 2.64, "Fe2": 2.5, "Ge": -0.05}, "spin_polarisation_at_fermi_level_percent": -9, "list_of_orders": [{"order": "parallel spins", "energy_meV_per_magnetic_atom": 0}, {"order": "spins opposed in none of the Fe2–Fe2 pairs at 2.39 Å, none of the Fe1–Fe2 pairs at 2.44 Å, half at 2.63 Å and none of the Fe1–Fe1 pairs at 2.66 Å", "energy_meV_per_magnetic_atom": 32}, {"order": "spins opposed in none of the Fe2–Fe2 pairs at 2.39 Å, none of the Fe1–Fe2 pairs at 2.44 Å, all at 2.63 Å and none of the Fe1–Fe1 pairs at 2.66 Å", "energy_meV_per_magnetic_atom": 42}, {"order": "spins opposed in all of the Fe2–Fe2 pairs at 2.39 Å, none of the Fe1–Fe2 pairs at 2.44 Å, none at 2.63 Å and all of the Fe1–Fe1 pairs at 2.66 Å", "energy_meV_per_magnetic_atom": 55}]}, "structure": {"cell": {"a": 6.634, "b": 7.613, "c": 4.055}, "sites": [["Lu", "2a", 0, 0, 0], ["Fe", "4g", 0.1406, 0.3756, 0], ["Fe", "4g", 0.4375, 0.1474, 0], ["Ge", "4g", 0.2544, 0.6839, 0]], "relaxed_in": "r²SCAN", "starting_structure": "a calculated one from the Materials Project"}, "measured": ["The measured magnetic order is antiferromagnetic, in a canted, coplanar pattern, at 1.5 K, by neutron diffraction, on a powder (Schobinger-Papamantellos et al., Journal of Magnetism and Magnetic Materials, 2012).", "The measured ordered moment of its Fe atoms is 0.44 μB, by neutron diffraction (quoted by Ajeesh et al., arXiv:2301.04596, 2023).", "A real order can be non-collinear, or repeat over a longer distance than any of the few arrangements that are calculated.", "An ordered moment that is measured by neutrons includes the orbital part, and in an antiferromagnet is lowered by zero-point fluctuations of the spins, while a calculated one is the spin within a sphere."], "ground_state": {"method": "r²SCAN", "program": "dft", "energy_above_hull_meV_per_atom": 28}, "notes_on_the_results": {"notes": ["By their coarse meshes of k-points, the list's energies can be several meV off.", "The polarisation is averaged over about 0.1 eV, and is negative since it favours the minority spin.", "This is the lowest state found from 26 collinear starts. The list's distances and energies, per Fe, are from rougher runs with fewer k-points, on the structure relaxed from parallel spins. With the two compared states relaxed and with the full k-points, the best other state lies 21 meV per Fe higher. The list leaves out further states, from +76 up."]}}